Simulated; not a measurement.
{"material": "amorphous B₀.₈Ga₀.₂O₁.₅ on GaN", "family": "amorphous insulators on GaN and silicon carbide", "design": {"channel": "GaN", "host": "B", "guest": "Ga", "share": 0.2, "nitrogen": 0}, "what": "one periodic stack of amorphous B₀.₈Ga₀.₂O₁.₅ and GaN(0001), with two interfaces", "formula": "Ga131B43H18N120O90", "method": "Quenched from the melt with the learned potential PET-MAD, and partly relaxed in r²SCAN with the channel's inner planes held. The barriers use this stack's line-up, HSE06 edges for the channel, and dielectric-dependent PBE0 edges for the vibrating glass. The channel is two mirrored halves, whose backs are capped with hydrogen and face each other across a gap.", "check_against_measurements": {"summary": "Barriers for holes were compared with 18 photoemission values from three groups, mostly of simple oxides on GaN. A change of insulator within one group's values was 0.63 eV off, against 1.03 eV for predicting no change, but among the metal oxides alone it was hardly better than predicting no change. Barriers for electrons failed the same check (1.6 eV off, no better than no change), and oxynitrides, the interface's own dipole and the other properties are unchecked.", "properties": {"barrier for holes": {"bar": "missed, with an error in a change of 0.63 eV, where 0.5 was allowed and predicting no change gives 1.03", "least_change_taken_as_resolved": "0.65 eV"}}, "failed": {"barrier for electrons": "an error in a change of 1.63 eV, against a bar of 0.50 and 1.60 for predicting no change"}}, "known_limit": "Against 12 measured cases on GaN and SiC, ten of this method's conduction edges were within about 0.8 eV, as often high as low. MgO's was about 3 eV too low, and that of an oxide of Al and Ti 1.5 eV too high. So a change in the barrier for electrons between insulators was no better than predicting none.", "caveats": ["By our own rule, a cell is partly crystallised if its cations' strongest Bragg peak is over half a perfect crystal's. Glassy ones have 0.15 to 0.4 of it, and some lie between.", "The hybrid's gaps of these glasses can miss those of real films by about 2 eV either way. Silica's is 9.9 eV against a measured 8.9 (Afanas'ev and Stesmans, 2000), and MgO's barriers on GaN are 2.3 eV for holes and 0.1 for electrons, against a measured 1.2 and 2.8 (Supardan and colleagues, 2019)."], "quench_ps": 14.1, "partly_crystallised": false, "strongest_bragg_peak_of_the_cations": 0.157, "barriers_ev": {"electrons": 3.481, "holes": 1.885}, "r2scan_gap_at_one_k_point_ev": 1.661, "largest_force_left_ev_angstrom": 0.081, "structure_from_learned_potential": {"lattice_angstrom": [[9.567, 5.524, 0.0], [-9.567, 5.524, 0.0], [0.0, 0.0, 48.313]], "sites_fractional": [["Ga", 0.9999, 0.4954, 0.5817], ["Ga", 0.1745, 0.8317, 0.5792], ["Ga", 0.0055, 0.9974, 0.5823], ["Ga", 0.1623, 0.3306, 0.5805], ["Ga", 0.3334, 0.6632, 0.5802], ["Ga", 0.3351, 0.1709, 0.5786], ["Ga", 0.5027, 0.5026, 0.5801], ["Ga", 0.6699, 0.8335, 0.5786], ["Ga", 0.5019, 0.002, 0.5784], ["Ga", 0.6652, 0.335, 0.5796], ["Ga", 0.8398, 0.666, 0.5802], ["Ga", 0.8331, 0.1615, 0.581], ["N", 0.1664, 0.6634, 0.5673], ["N", 0.3337, 0.0017, 0.5666], ["N", 0.166, 0.166, 0.5676], ["N", 0.3334, 0.4974, 0.5677], ["N", 0.5002, 0.8323, 0.5673], ["N", 0.5011, 0.3375, 0.5659], ["N", 0.6714, 0.6663, 0.5673], ["N", 0.8397, 0.0012, 0.5677], ["N", 0.6712, 0.1687, 0.5679], ["N", 0.835, 0.4959, 0.5672], ["N", 0.0079, 0.8339, 0.5674], ["N", 0.9939, 0.3276, 0.5669], ["Ga", 0.166, 0.6657, 0.5269], ["Ga", 0.3327, 0.0001, 0.5263], ["Ga", 0.1658, 0.1663, 0.5272], ["Ga", 0.3332, 0.4992, 0.5271], ["Ga", 0.4997, 0.8327, 0.5267], ["Ga", 0.5003, 0.3343, 0.5262], ["Ga", 0.6675, 0.666, 0.5269], ["Ga", 0.8353, 0.0012, 0.5271], ["Ga", 0.6684, 0.1678, 0.5269], ["Ga", 0.8341, 0.4993, 0.5271], ["Ga", 0.0011, 0.8339, 0.5271], ["Ga", 0.9988, 0.3326, 0.527], ["N", 0.0, 0.5, 0.5137], ["N", 0.1667, 0.8333, 0.5137], ["N", 0.0, 0.0, 0.5137], ["N", 0.1667, 0.3333, 0.5137], ["N", 0.3333, 0.6667, 0.5137], ["N", 0.3333, 0.1667, 0.5137], ["N", 0.5, 0.5, 0.5137], ["N", 0.6667, 0.8333, 0.5137], ["N", 0.5, 0.0, 0.5137], ["N", 0.6667, 0.3333, 0.5137], ["N", 0.8333, 0.6667, 0.5137], ["N", 0.8333, 0.1667, 0.5137], ["Ga", 0.0, 0.5, 0.4732], ["Ga", 0.1667, 0.8333, 0.4732], ["Ga", 0.0, 0.0, 0.4732], ["Ga", 0.1667, 0.3333, 0.4732], ["Ga", 0.3333, 0.6667, 0.4732], ["Ga", 0.3333, 0.1667, 0.4732], ["Ga", 0.5, 0.5, 0.4732], ["Ga", 0.6667, 0.8333, 0.4732], ["Ga", 0.5, 0.0, 0.4732], ["Ga", 0.6667, 0.3333, 0.4732], ["Ga", 0.8333, 0.6667, 0.4732], ["Ga", 0.8333, 0.1667, 0.4732], ["N", 0.1667, 0.6667, 0.46], ["N", 0.3333, 1.0, 0.46], ["N", 0.1667, 0.1667, 0.46], ["N", 0.3333, 0.5, 0.46], ["N", 0.5, 0.8333, 0.46], ["N", 0.5, 0.3333, 0.46], ["N", 0.6667, 0.6667, 0.46], ["N", 0.8333, 1.0, 0.46], ["N", 0.6667, 0.1667, 0.46], ["N", 0.8333, 0.5, 0.46], ["N", 0.0, 0.8333, 0.46], ["N", 1.0, 0.3333, 0.46], ["Ga", 0.1667, 0.6667, 0.4195], ["Ga", 0.3333, 1.0, 0.4195], ["Ga", 0.1667, 0.1667, 0.4195], ["Ga", 0.3333, 0.5, 0.4195], ["Ga", 0.5, 0.8333, 0.4195], ["Ga", 0.5, 0.3333, 0.4195], ["Ga", 0.6667, 0.6667, 0.4195], ["Ga", 0.8333, 1.0, 0.4195], ["Ga", 0.6667, 0.1667, 0.4195], ["Ga", 0.8333, 0.5, 0.4195], ["Ga", 0.0, 0.8333, 0.4195], ["Ga", 1.0, 0.3333, 0.4195], ["N", 0.0, 0.5, 0.4062], ["N", 0.1667, 0.8333, 0.4062], ["N", 0.0, 0.0, 0.4062], ["N", 0.1667, 0.3333, 0.4062], ["N", 0.3333, 0.6667, 0.4062], ["N", 0.3333, 0.1667, 0.4062], ["N", 0.5, 0.5, 0.4062], ["N", 0.6667, 0.8333, 0.4062], ["N", 0.5, 0.0, 0.4062], ["N", 0.6667, 0.3333, 0.4062], ["N", 0.8333, 0.6667, 0.4062], ["N", 0.8333, 0.1667, 0.4062], ["Ga", 0.0, 0.5, 0.3657], ["Ga", 0.1667, 0.8333, 0.3657], ["Ga", 0.0, 0.0, 0.3657], ["Ga", 0.1667, 0.3333, 0.3657], ["Ga", 0.3333, 0.6667, 0.3657], ["Ga", 0.3333, 0.1667, 0.3657], ["Ga", 0.5, 0.5, 0.3657], ["Ga", 0.6667, 0.8333, 0.3657], ["Ga", 0.5, 0.0, 0.3657], ["Ga", 0.6667, 0.3333, 0.3657], ["Ga", 0.8333, 0.6667, 0.3657], ["Ga", 0.8333, 0.1667, 0.3657], ["N", 0.1667, 0.6667, 0.3525], ["N", 0.3333, 1.0, 0.3525], ["N", 0.1667, 0.1667, 0.3525], ["N", 0.3333, 0.5, 0.3525], ["N", 0.5, 0.8333, 0.3525], ["N", 0.5, 0.3333, 0.3525], ["N", 0.6667, 0.6667, 0.3525], ["N", 0.8333, 1.0, 0.3525], ["N", 0.6667, 0.1667, 0.3525], ["N", 0.8333, 0.5, 0.3525], ["N", 0.0, 0.8333, 0.3525], ["N", 1.0, 0.3333, 0.3525], ["H", 0.3333, 1.0, 0.3314], ["H", 0.1667, 0.1667, 0.3314], ["H", 0.3333, 0.5, 0.3314], ["H", 0.5, 0.8333, 0.3314], ["H", 0.6667, 0.6667, 0.3314], ["H", 0.6667, 0.1667, 0.3314], ["H", 0.8333, 0.5, 0.3314], ["H", 0.0, 0.8333, 0.3314], ["H", 1.0, 0.3333, 0.3314], ["Ga", 0.9947, 0.496, 0.0045], ["Ga", 0.1624, 0.829, 0.9998], ["Ga", 0.002, 0.0004, 0.9986], ["Ga", 0.1577, 0.3343, 0.001], ["Ga", 0.3296, 0.6643, 0.9994], ["Ga", 0.3245, 0.1591, 0.0011], ["Ga", 0.4972, 0.5043, 0.9999], ["Ga", 0.6655, 0.8273, 0.999], ["Ga", 0.4908, 0.9896, 0.0001], ["Ga", 0.6516, 0.3201, 0.0014], ["Ga", 0.8347, 0.6594, 0.9992], ["Ga", 0.819, 0.1667, 0.9987], ["N", 0.1618, 0.6631, 0.0147], ["N", 0.3272, 0.9968, 0.0141], ["N", 0.1638, 0.17, 0.0132], ["N", 0.3282, 0.4984, 0.013], ["N", 0.5001, 0.8274, 0.0136], ["N", 0.4904, 0.332, 0.0122], ["N", 0.67, 0.6621, 0.0134], ["N", 0.8325, 0.0024, 0.0102], ["N", 0.6528, 0.1568, 0.0144], ["N", 0.8213, 0.4874, 0.0136], ["N", 0.9961, 0.8305, 0.0125], ["N", 0.9879, 0.3254, 0.0143], ["Ga", 0.1675, 0.6674, 0.0543], ["Ga", 0.333, 0.9994, 0.054], ["Ga", 0.1663, 0.1671, 0.0537], ["Ga", 0.333, 0.5006, 0.0535], ["Ga", 0.5004, 0.8325, 0.0535], ["Ga", 0.4986, 0.3336, 0.0535], ["Ga", 0.6676, 0.6664, 0.0535], ["Ga", 0.8333, 0.0005, 0.0523], ["Ga", 0.665, 0.1649, 0.0542], ["Ga", 0.8311, 0.4988, 0.0541], ["Ga", 0.9998, 0.833, 0.0532], ["Ga", 0.9981, 0.3313, 0.0544], ["N", 0.0, 0.5, 0.067], ["N", 0.1667, 0.8333, 0.067], ["N", 0.0, 0.0, 0.067], ["N", 0.1667, 0.3333, 0.067], ["N", 0.3333, 0.6667, 0.067], ["N", 0.3333, 0.1667, 0.067], ["N", 0.5, 0.5, 0.067], ["N", 0.6667, 0.8333, 0.067], ["N", 0.5, 0.0, 0.067], ["N", 0.6667, 0.3333, 0.067], ["N", 0.8333, 0.6667, 0.067], ["N", 0.8333, 0.1667, 0.067], ["Ga", 0.0, 0.5, 0.1075], ["Ga", 0.1667, 0.8333, 0.1075], ["Ga", 0.0, 0.0, 0.1075], ["Ga", 0.1667, 0.3333, 0.1075], ["Ga", 0.3333, 0.6667, 0.1075], ["Ga", 0.3333, 0.1667, 0.1075], ["Ga", 0.5, 0.5, 0.1075], ["Ga", 0.6667, 0.8333, 0.1075], ["Ga", 0.5, 0.0, 0.1075], ["Ga", 0.6667, 0.3333, 0.1075], ["Ga", 0.8333, 0.6667, 0.1075], ["Ga", 0.8333, 0.1667, 0.1075], ["N", 0.1667, 0.6667, 0.1208], ["N", 0.3333, 1.0, 0.1208], ["N", 0.1667, 0.1667, 0.1208], ["N", 0.3333, 0.5, 0.1208], ["N", 0.5, 0.8333, 0.1208], ["N", 0.5, 0.3333, 0.1208], ["N", 0.6667, 0.6667, 0.1208], ["N", 0.8333, 1.0, 0.1208], ["N", 0.6667, 0.1667, 0.1208], ["N", 0.8333, 0.5, 0.1208], ["N", 0.0, 0.8333, 0.1208], ["N", 1.0, 0.3333, 0.1208], ["Ga", 0.1667, 0.6667, 0.1613], ["Ga", 0.3333, 1.0, 0.1613], ["Ga", 0.1667, 0.1667, 0.1613], ["Ga", 0.3333, 0.5, 0.1613], ["Ga", 0.5, 0.8333, 0.1613], ["Ga", 0.5, 0.3333, 0.1613], ["Ga", 0.6667, 0.6667, 0.1613], ["Ga", 0.8333, 1.0, 0.1613], ["Ga", 0.6667, 0.1667, 0.1613], ["Ga", 0.8333, 0.5, 0.1613], ["Ga", 0.0, 0.8333, 0.1613], ["Ga", 1.0, 0.3333, 0.1613], ["N", 0.0, 0.5, 0.1745], ["N", 0.1667, 0.8333, 0.1745], ["N", 0.0, 0.0, 0.1745], ["N", 0.1667, 0.3333, 0.1745], ["N", 0.3333, 0.6667, 0.1745], ["N", 0.3333, 0.1667, 0.1745], ["N", 0.5, 0.5, 0.1745], ["N", 0.6667, 0.8333, 0.1745], ["N", 0.5, 0.0, 0.1745], ["N", 0.6667, 0.3333, 0.1745], ["N", 0.8333, 0.6667, 0.1745], ["N", 0.8333, 0.1667, 0.1745], ["Ga", 0.0, 0.5, 0.215], ["Ga", 0.1667, 0.8333, 0.215], ["Ga", 0.0, 0.0, 0.215], ["Ga", 0.1667, 0.3333, 0.215], ["Ga", 0.3333, 0.6667, 0.215], ["Ga", 0.3333, 0.1667, 0.215], ["Ga", 0.5, 0.5, 0.215], ["Ga", 0.6667, 0.8333, 0.215], ["Ga", 0.5, 0.0, 0.215], ["Ga", 0.6667, 0.3333, 0.215], ["Ga", 0.8333, 0.6667, 0.215], ["Ga", 0.8333, 0.1667, 0.215], ["N", 0.1667, 0.6667, 0.2283], ["N", 0.3333, 1.0, 0.2283], ["N", 0.1667, 0.1667, 0.2283], ["N", 0.3333, 0.5, 0.2283], ["N", 0.5, 0.8333, 0.2283], ["N", 0.5, 0.3333, 0.2283], ["N", 0.6667, 0.6667, 0.2283], ["N", 0.8333, 1.0, 0.2283], ["N", 0.6667, 0.1667, 0.2283], ["N", 0.8333, 0.5, 0.2283], ["N", 0.0, 0.8333, 0.2283], ["N", 1.0, 0.3333, 0.2283], ["H", 0.3333, 1.0, 0.2494], ["H", 0.1667, 0.1667, 0.2494], ["H", 0.3333, 0.5, 0.2494], ["H", 0.5, 0.8333, 0.2494], ["H", 0.6667, 0.6667, 0.2494], ["H", 0.6667, 0.1667, 0.2494], ["H", 0.8333, 0.5, 0.2494], ["H", 0.0, 0.8333, 0.2494], ["H", 1.0, 0.3333, 0.2494], ["O", 0.4523, 0.9475, 0.9632], ["B", 0.8527, 0.692, 0.7316], ["B", 0.2495, 0.2729, 0.8093], ["B", 0.53, 0.5945, 0.6418], ["O", 0.165, 0.9999, 0.9208], ["O", 0.2736, 0.1997, 0.7048], ["O", 0.6836, 0.7979, 0.9626], ["B", 0.2865, 0.6175, 0.7727], ["B", 0.0855, 0.4077, 0.6298], ["O", 0.1444, 0.673, 0.7266], ["O", 0.0028, 0.9758, 0.6194], ["O", 0.7003, 0.7363, 0.8167], ["O", 0.8862, 0.6504, 0.6149], ["O", 0.0368, 0.4877, 0.6182], ["B", 0.7746, 0.018, 0.8643], ["B", 0.4565, 0.2367, 0.9477], ["B", 0.7337, 0.9707, 0.6792], ["O", 0.546, 0.5365, 0.8418], ["O", 0.3196, 0.6964, 0.9624], ["B", 0.0663, 0.9807, 0.9], ["Ga", 0.5909, 0.047, 0.896], ["O", 0.2243, 0.6617, 0.79], ["B", 0.2771, 0.721, 0.6326], ["O", 0.6891, 0.8417, 0.6158], ["O", 0.7929, 0.0923, 0.6253], ["O", 0.5379, 0.325, 0.853], ["O", 0.0496, 0.2756, 0.8685], ["O", 0.9038, 0.0389, 0.858], ["B", 0.6617, 0.4856, 0.7059], ["B", 0.1771, 0.0451, 0.947], ["O", 0.6066, 0.1544, 0.8601], ["B", 0.2426, 0.3886, 0.7666], ["Ga", 0.7013, 0.3831, 0.6552], ["B", 0.5999, 0.0408, 0.7876], ["O", 0.3696, 0.0884, 0.866], ["B", 0.0722, 0.4295, 0.9521], ["B", 0.7903, 0.353, 0.7218], ["O", 0.7291, 0.0916, 0.6738], ["O", 0.786, 0.2867, 0.6453], ["O", 0.5357, 0.0645, 0.7654], ["O", 0.1059, 0.5568, 0.8845], ["O", 0.6791, 0.892, 0.7018], ["O", 0.5833, 0.0989, 0.8124], ["O", 0.7415, 0.6333, 0.712], ["B", 0.5709, 0.1762, 0.7489], ["O", 0.2172, 0.8509, 0.8594], ["O", 0.2328, 0.3718, 0.7942], ["B", 0.6678, 0.2027, 0.9488], ["O", 0.7755, 0.5689, 0.6584], ["O", 0.1212, 0.321, 0.6168], ["O", 0.7102, 0.2599, 0.7413], ["Ga", 0.2871, 0.1134, 0.7359], ["Ga", 0.0814, 0.6726, 0.8576], ["B", 0.0899, 0.5935, 0.8014], ["B", 0.3292, 0.8467, 0.6743], ["O", 0.5436, 0.6516, 0.665], ["O", 0.9482, 0.8275, 0.7312], ["B", 0.6129, 0.6746, 0.9493], ["O", 0.9647, 0.8557, 0.8911], ["O", 0.4731, 0.206, 0.7398], ["B", 0.9629, 0.6442, 0.7681], ["O", 0.9155, 0.6602, 0.8625], ["Ga", 0.6202, 0.7078, 0.7011], ["O", 0.3454, 0.3141, 0.8297], ["B", 0.8765, 0.7495, 0.8725], ["O", 0.6166, 0.34, 0.6164], ["O", 0.882, 0.6312, 0.9633], ["O", 0.5075, 0.5454, 0.9624], ["O", 0.7256, 0.4057, 0.7026], ["O", 0.9774, 0.5502, 0.7835], ["O", 0.4101, 0.9204, 0.8903], ["B", 0.8743, 0.6749, 0.642], ["O", 0.358, 0.1965, 0.6162], ["O", 0.1002, 0.4164, 0.6586], ["O", 0.9297, 0.9747, 0.7871], ["O", 0.2657, 0.719, 0.6609], ["O", 0.0062, 0.5001, 0.9645], ["O", 0.0915, 0.1081, 0.8901], ["B", 0.7635, 0.9514, 0.632], ["O", 0.0703, 0.0211, 0.9633], ["O", 0.1294, 0.3644, 0.9644], ["O", 0.2694, 0.8363, 0.6188], ["O", 0.6917, 0.0106, 0.842], ["B", 0.3308, 0.9478, 0.8725], ["O", 0.1962, 0.9078, 0.7316], ["O", 0.7478, 0.728, 0.8645], ["O", 0.491, 0.2677, 0.6566], ["B", 0.7684, 0.1604, 0.6489], ["O", 0.5035, 0.0364, 0.6154], ["Ga", 0.169, 0.4164, 0.8892], ["O", 0.9632, 0.8015, 0.6538], ["B", 0.4765, 0.3961, 0.8413], ["O", 0.3325, 0.861, 0.7019], ["B", 0.4974, 0.191, 0.8591], ["B", 0.5222, 0.681, 0.7519], ["B", 0.2232, 0.8082, 0.7201], ["B", 0.0157, 0.1399, 0.8722], ["O", 0.468, 0.3153, 0.9266], ["B", 0.3255, 0.8244, 0.9611], ["B", 0.0654, 0.0457, 0.7843], ["O", 0.4734, 0.616, 0.7259], ["Ga", 0.2916, 0.1942, 0.6666], ["B", 0.0491, 0.5368, 0.91], ["O", 0.4264, 0.6812, 0.7703], ["O", 0.625, 0.6513, 0.9223], ["O", 0.3236, 0.1403, 0.9597], ["O", 0.9239, 0.3869, 0.7177], ["O", 0.3394, 0.4707, 0.8987], ["O", 0.0748, 0.5704, 0.8283], ["O", 0.2941, 0.3314, 0.7493], ["B", 0.6296, 0.0868, 0.8374], ["O", 0.2869, 0.3601, 0.6641], ["O", 0.1254, 0.0237, 0.7593], ["B", 0.9574, 0.5866, 0.9503], ["O", 0.7333, 0.0159, 0.8906], ["Ga", 0.4705, 0.4797, 0.9207], ["O", 0.1638, 0.1359, 0.803], ["O", 0.3258, 0.652, 0.6184], ["O", 0.2093, 0.4348, 0.7014], ["O", 0.1598, 0.0207, 0.6577], ["O", 0.7893, 0.928, 0.6585], ["O", 0.0497, 0.7839, 0.7711], ["B", 0.3933, 0.9552, 0.6307], ["B", 0.0683, 0.8761, 0.7492], ["O", 0.8555, 0.5949, 0.7486], ["O", 0.6648, 0.9694, 0.7858], ["Ga", 0.7399, 0.8586, 0.789], ["Ga", 0.1075, 0.4954, 0.7222], ["O", 0.0671, 0.4336, 0.9234], ["O", 0.6358, 0.1767, 0.9223], ["O", 0.5299, 0.4423, 0.6998], ["O", 0.5131, 0.531, 0.6191], ["Ga", 0.3557, 0.3968, 0.7134], ["B", 0.1952, 0.3991, 0.6729], ["B", 0.485, 0.2642, 0.628], ["O", 0.2009, 0.8271, 0.9629], ["B", 0.0435, 0.9355, 0.643], ["O", 0.5786, 0.2509, 0.963], ["O", 0.7751, 0.209, 0.9635], ["O", 0.9857, 0.5993, 0.9224], ["B", 0.6694, 0.6681, 0.8408], ["O", 0.204, 0.4888, 0.7567], ["O", 0.4003, 0.9655, 0.6587], ["O", 0.6587, 0.7442, 0.7575]]}, "structure_after_r2scan": {"lattice_angstrom": [[9.567, 5.524, 0.0], [-9.567, 5.524, 0.0], [0.0, 0.0, 48.313]], "sites_fractional": [["Ga", 0.0012, 0.4978, 0.5823], ["Ga", 0.1743, 0.8334, 0.5797], ["Ga", 0.0068, 0.9995, 0.5824], ["Ga", 0.1635, 0.3327, 0.5811], ["Ga", 0.334, 0.6658, 0.5807], ["Ga", 0.3364, 0.1728, 0.5792], ["Ga", 0.5038, 0.5054, 0.5805], ["Ga", 0.6717, 0.8361, 0.579], ["Ga", 0.5025, 0.0037, 0.5786], ["Ga", 0.6661, 0.3368, 0.5799], ["Ga", 0.8413, 0.6682, 0.5806], ["Ga", 0.8339, 0.1636, 0.5815], ["N", 0.1674, 0.6655, 0.5675], ["N", 0.3344, 0.0035, 0.5667], ["N", 0.1678, 0.1687, 0.5678], ["N", 0.3344, 0.5001, 0.568], ["N", 0.5016, 0.8343, 0.5675], ["N", 0.5022, 0.3399, 0.5662], ["N", 0.673, 0.6688, 0.5676], ["N", 0.8411, 0.0037, 0.5677], ["N", 0.6718, 0.1705, 0.5679], ["N", 0.836, 0.4979, 0.5676], ["N", 0.0083, 0.836, 0.5674], ["N", 0.9953, 0.3296, 0.5673], ["Ga", 0.1662, 0.6661, 0.5271], ["Ga", 0.3327, 0.0003, 0.5265], ["Ga", 0.1661, 0.1669, 0.5275], ["Ga", 0.3332, 0.4995, 0.5274], ["Ga", 0.4997, 0.8329, 0.5269], ["Ga", 0.5003, 0.3346, 0.5265], ["Ga", 0.6678, 0.6664, 0.5271], ["Ga", 0.8355, 0.0016, 0.5272], ["Ga", 0.6686, 0.1681, 0.5271], ["Ga", 0.8343, 0.4996, 0.5274], ["Ga", 0.0013, 0.8342, 0.5272], ["Ga", 0.9989, 0.3328, 0.5273], ["N", 0.0, 0.5, 0.5137], ["N", 0.1667, 0.8333, 0.5137], ["N", 0.0, 0.0, 0.5137], ["N", 0.1667, 0.3333, 0.5137], ["N", 0.3333, 0.6667, 0.5137], ["N", 0.3333, 0.1667, 0.5137], ["N", 0.5, 0.5, 0.5137], ["N", 0.6667, 0.8333, 0.5137], ["N", 0.5, 0.0, 0.5137], ["N", 0.6667, 0.3333, 0.5137], ["N", 0.8333, 0.6667, 0.5137], ["N", 0.8333, 0.1667, 0.5137], ["Ga", 0.0, 0.5, 0.4732], ["Ga", 0.1667, 0.8333, 0.4732], ["Ga", 0.0, 0.0, 0.4732], ["Ga", 0.1667, 0.3333, 0.4732], ["Ga", 0.3333, 0.6667, 0.4732], ["Ga", 0.3333, 0.1667, 0.4732], ["Ga", 0.5, 0.5, 0.4732], ["Ga", 0.6667, 0.8333, 0.4732], ["Ga", 0.5, 0.0, 0.4732], ["Ga", 0.6667, 0.3333, 0.4732], ["Ga", 0.8333, 0.6667, 0.4732], ["Ga", 0.8333, 0.1667, 0.4732], ["N", 0.1667, 0.6667, 0.46], ["N", 0.3333, 1.0, 0.46], ["N", 0.1667, 0.1667, 0.46], ["N", 0.3333, 0.5, 0.46], ["N", 0.5, 0.8333, 0.46], ["N", 0.5, 0.3333, 0.46], ["N", 0.6667, 0.6667, 0.46], ["N", 0.8333, 1.0, 0.46], ["N", 0.6667, 0.1667, 0.46], ["N", 0.8333, 0.5, 0.46], ["N", 0.0, 0.8333, 0.46], ["N", 1.0, 0.3333, 0.46], ["Ga", 0.1667, 0.6667, 0.4195], ["Ga", 0.3333, 1.0, 0.4195], ["Ga", 0.1667, 0.1667, 0.4195], ["Ga", 0.3333, 0.5, 0.4195], ["Ga", 0.5, 0.8333, 0.4195], ["Ga", 0.5, 0.3333, 0.4195], ["Ga", 0.6667, 0.6667, 0.4195], ["Ga", 0.8333, 1.0, 0.4195], ["Ga", 0.6667, 0.1667, 0.4195], ["Ga", 0.8333, 0.5, 0.4195], ["Ga", 0.0, 0.8333, 0.4195], ["Ga", 1.0, 0.3333, 0.4195], ["N", 0.0, 0.5, 0.4062], ["N", 0.1667, 0.8333, 0.4062], ["N", 0.0, 0.0, 0.4062], ["N", 0.1667, 0.3333, 0.4062], ["N", 0.3333, 0.6667, 0.4062], ["N", 0.3333, 0.1667, 0.4062], ["N", 0.5, 0.5, 0.4062], ["N", 0.6667, 0.8333, 0.4062], ["N", 0.5, 0.0, 0.4062], ["N", 0.6667, 0.3333, 0.4062], ["N", 0.8333, 0.6667, 0.4062], ["N", 0.8333, 0.1667, 0.4062], ["Ga", 0.0, 0.5, 0.3657], ["Ga", 0.1667, 0.8333, 0.3657], ["Ga", 0.0, 0.0, 0.3657], ["Ga", 0.1667, 0.3333, 0.3657], ["Ga", 0.3333, 0.6667, 0.3657], ["Ga", 0.3333, 0.1667, 0.3657], ["Ga", 0.5, 0.5, 0.3657], ["Ga", 0.6667, 0.8333, 0.3657], ["Ga", 0.5, 0.0, 0.3657], ["Ga", 0.6667, 0.3333, 0.3657], ["Ga", 0.8333, 0.6667, 0.3657], ["Ga", 0.8333, 0.1667, 0.3657], ["N", 0.1667, 0.6667, 0.3525], ["N", 0.3333, 1.0, 0.3525], ["N", 0.1667, 0.1667, 0.3525], ["N", 0.3333, 0.5, 0.3525], ["N", 0.5, 0.8333, 0.3525], ["N", 0.5, 0.3333, 0.3525], ["N", 0.6667, 0.6667, 0.3525], ["N", 0.8333, 1.0, 0.3525], ["N", 0.6667, 0.1667, 0.3525], ["N", 0.8333, 0.5, 0.3525], ["N", 0.0, 0.8333, 0.3525], ["N", 1.0, 0.3333, 0.3525], ["H", 0.3333, 1.0, 0.3314], ["H", 0.1667, 0.1667, 0.3314], ["H", 0.3333, 0.5, 0.3314], ["H", 0.5, 0.8333, 0.3314], ["H", 0.6667, 0.6667, 0.3314], ["H", 0.6667, 0.1667, 0.3314], ["H", 0.8333, 0.5, 0.3314], ["H", 0.0, 0.8333, 0.3314], ["H", 1.0, 0.3333, 0.3314], ["Ga", 0.9968, 0.4977, 0.0041], ["Ga", 0.1648, 0.8315, 0.9997], ["Ga", 0.0058, 0.0027, 0.9984], ["Ga", 0.1603, 0.3369, 0.0007], ["Ga", 0.3323, 0.6665, 0.9993], ["Ga", 0.3276, 0.1622, 0.001], ["Ga", 0.5004, 0.5069, 0.9997], ["Ga", 0.6683, 0.8297, 0.9992], ["Ga", 0.4934, 0.9921, 0.0001], ["Ga", 0.6552, 0.3222, 0.0011], ["Ga", 0.8374, 0.662, 0.9993], ["Ga", 0.8223, 0.1684, 0.9987], ["N", 0.164, 0.6649, 0.0145], ["N", 0.3296, 0.9993, 0.0141], ["N", 0.1669, 0.1729, 0.0132], ["N", 0.3311, 0.5006, 0.0129], ["N", 0.5024, 0.8296, 0.0136], ["N", 0.4941, 0.3343, 0.0121], ["N", 0.6725, 0.6643, 0.0135], ["N", 0.836, 0.0043, 0.0104], ["N", 0.6556, 0.1588, 0.0144], ["N", 0.824, 0.4893, 0.0135], ["N", 0.9988, 0.8328, 0.0126], ["N", 0.9906, 0.3277, 0.0143], ["Ga", 0.1676, 0.6676, 0.0542], ["Ga", 0.3331, 0.9996, 0.0539], ["Ga", 0.1666, 0.1676, 0.0536], ["Ga", 0.3332, 0.5008, 0.0534], ["Ga", 0.5006, 0.8328, 0.0535], ["Ga", 0.499, 0.3339, 0.0534], ["Ga", 0.6679, 0.6666, 0.0535], ["Ga", 0.8339, 0.0008, 0.0523], ["Ga", 0.6652, 0.1651, 0.0541], ["Ga", 0.8315, 0.4989, 0.0541], ["Ga", 0.0001, 0.8333, 0.0532], ["Ga", 0.9984, 0.3317, 0.0543], ["N", 0.0, 0.5, 0.067], ["N", 0.1667, 0.8333, 0.067], ["N", 0.0, 0.0, 0.067], ["N", 0.1667, 0.3333, 0.067], ["N", 0.3333, 0.6667, 0.067], ["N", 0.3333, 0.1667, 0.067], ["N", 0.5, 0.5, 0.067], ["N", 0.6667, 0.8333, 0.067], ["N", 0.5, 0.0, 0.067], ["N", 0.6667, 0.3333, 0.067], ["N", 0.8333, 0.6667, 0.067], ["N", 0.8333, 0.1667, 0.067], ["Ga", 0.0, 0.5, 0.1075], ["Ga", 0.1667, 0.8333, 0.1075], ["Ga", 0.0, 0.0, 0.1075], ["Ga", 0.1667, 0.3333, 0.1075], ["Ga", 0.3333, 0.6667, 0.1075], ["Ga", 0.3333, 0.1667, 0.1075], ["Ga", 0.5, 0.5, 0.1075], ["Ga", 0.6667, 0.8333, 0.1075], ["Ga", 0.5, 0.0, 0.1075], ["Ga", 0.6667, 0.3333, 0.1075], ["Ga", 0.8333, 0.6667, 0.1075], ["Ga", 0.8333, 0.1667, 0.1075], ["N", 0.1667, 0.6667, 0.1208], ["N", 0.3333, 1.0, 0.1208], ["N", 0.1667, 0.1667, 0.1208], ["N", 0.3333, 0.5, 0.1208], ["N", 0.5, 0.8333, 0.1208], ["N", 0.5, 0.3333, 0.1208], ["N", 0.6667, 0.6667, 0.1208], ["N", 0.8333, 1.0, 0.1208], ["N", 0.6667, 0.1667, 0.1208], ["N", 0.8333, 0.5, 0.1208], ["N", 0.0, 0.8333, 0.1208], ["N", 1.0, 0.3333, 0.1208], ["Ga", 0.1667, 0.6667, 0.1613], ["Ga", 0.3333, 1.0, 0.1613], ["Ga", 0.1667, 0.1667, 0.1613], ["Ga", 0.3333, 0.5, 0.1613], ["Ga", 0.5, 0.8333, 0.1613], ["Ga", 0.5, 0.3333, 0.1613], ["Ga", 0.6667, 0.6667, 0.1613], ["Ga", 0.8333, 1.0, 0.1613], ["Ga", 0.6667, 0.1667, 0.1613], ["Ga", 0.8333, 0.5, 0.1613], ["Ga", 0.0, 0.8333, 0.1613], ["Ga", 1.0, 0.3333, 0.1613], ["N", 0.0, 0.5, 0.1745], ["N", 0.1667, 0.8333, 0.1745], ["N", 0.0, 0.0, 0.1745], ["N", 0.1667, 0.3333, 0.1745], ["N", 0.3333, 0.6667, 0.1745], ["N", 0.3333, 0.1667, 0.1745], ["N", 0.5, 0.5, 0.1745], ["N", 0.6667, 0.8333, 0.1745], ["N", 0.5, 0.0, 0.1745], ["N", 0.6667, 0.3333, 0.1745], ["N", 0.8333, 0.6667, 0.1745], ["N", 0.8333, 0.1667, 0.1745], ["Ga", 0.0, 0.5, 0.215], ["Ga", 0.1667, 0.8333, 0.215], ["Ga", 0.0, 0.0, 0.215], ["Ga", 0.1667, 0.3333, 0.215], ["Ga", 0.3333, 0.6667, 0.215], ["Ga", 0.3333, 0.1667, 0.215], ["Ga", 0.5, 0.5, 0.215], ["Ga", 0.6667, 0.8333, 0.215], ["Ga", 0.5, 0.0, 0.215], ["Ga", 0.6667, 0.3333, 0.215], ["Ga", 0.8333, 0.6667, 0.215], ["Ga", 0.8333, 0.1667, 0.215], ["N", 0.1667, 0.6667, 0.2283], ["N", 0.3333, 1.0, 0.2283], ["N", 0.1667, 0.1667, 0.2283], ["N", 0.3333, 0.5, 0.2283], ["N", 0.5, 0.8333, 0.2283], ["N", 0.5, 0.3333, 0.2283], ["N", 0.6667, 0.6667, 0.2283], ["N", 0.8333, 1.0, 0.2283], ["N", 0.6667, 0.1667, 0.2283], ["N", 0.8333, 0.5, 0.2283], ["N", 0.0, 0.8333, 0.2283], ["N", 1.0, 0.3333, 0.2283], ["H", 0.3333, 1.0, 0.2494], ["H", 0.1667, 0.1667, 0.2494], ["H", 0.3333, 0.5, 0.2494], ["H", 0.5, 0.8333, 0.2494], ["H", 0.6667, 0.6667, 0.2494], ["H", 0.6667, 0.1667, 0.2494], ["H", 0.8333, 0.5, 0.2494], ["H", 0.0, 0.8333, 0.2494], ["H", 1.0, 0.3333, 0.2494], ["O", 0.4558, 0.9509, 0.9633], ["B", 0.871, 0.7097, 0.7331], ["B", 0.2755, 0.2943, 0.8102], ["B", 0.5332, 0.603, 0.6417], ["O", 0.1828, 0.0204, 0.9207], ["O", 0.2919, 0.219, 0.7059], ["O", 0.6895, 0.8019, 0.963], ["B", 0.3085, 0.6383, 0.7737], ["B", 0.0916, 0.4154, 0.6307], ["O", 0.1652, 0.6926, 0.7296], ["O", 0.0116, 0.9849, 0.6195], ["O", 0.7022, 0.7445, 0.816], ["O", 0.898, 0.6608, 0.6149], ["O", 0.0386, 0.4915, 0.6188], ["B", 0.8027, 0.0343, 0.8625], ["B", 0.4676, 0.243, 0.9476], ["B", 0.7428, 0.9758, 0.6793], ["O", 0.5747, 0.553, 0.8454], ["O", 0.3238, 0.6992, 0.9624], ["B", 0.0863, 0.0051, 0.8998], ["Ga", 0.6159, 0.0595, 0.8942], ["O", 0.2482, 0.6851, 0.7908], ["B", 0.2783, 0.7299, 0.6331], ["O", 0.6953, 0.8485, 0.6161], ["O", 0.7967, 0.0985, 0.6253], ["O", 0.5764, 0.342, 0.8484], ["O", 0.0725, 0.3009, 0.8679], ["O", 0.9352, 0.065, 0.8563], ["B", 0.6799, 0.5042, 0.7063], ["B", 0.1897, 0.0569, 0.9472], ["O", 0.6368, 0.1668, 0.8582], ["B", 0.264, 0.4091, 0.7679], ["Ga", 0.7063, 0.3903, 0.6561], ["B", 0.6196, 0.0539, 0.7856], ["O", 0.4054, 0.1172, 0.8658], ["B", 0.0805, 0.4388, 0.9517], ["B", 0.8066, 0.3724, 0.7226], ["O", 0.7328, 0.0942, 0.6739], ["O", 0.7883, 0.2915, 0.646], ["O", 0.5503, 0.0788, 0.7644], ["O", 0.1292, 0.5857, 0.8854], ["O", 0.6914, 0.8962, 0.7018], ["O", 0.6012, 0.1042, 0.8112], ["O", 0.7625, 0.65, 0.713], ["B", 0.5874, 0.195, 0.7492], ["O", 0.2277, 0.8858, 0.8635], ["O", 0.2587, 0.3942, 0.7955], ["B", 0.6791, 0.2069, 0.9482], ["O", 0.7843, 0.5773, 0.6582], ["O", 0.1279, 0.3292, 0.6176], ["O", 0.7281, 0.2803, 0.7425], ["Ga", 0.3041, 0.1347, 0.7378], ["Ga", 0.1005, 0.7055, 0.8595], ["B", 0.116, 0.6232, 0.803], ["B", 0.3324, 0.8599, 0.6746], ["O", 0.5511, 0.6647, 0.6645], ["O", 0.9656, 0.8458, 0.7327], ["B", 0.6217, 0.6791, 0.9494], ["O", 0.9793, 0.8815, 0.892], ["O", 0.4908, 0.2286, 0.7409], ["B", 0.9826, 0.665, 0.7699], ["O", 0.9305, 0.6848, 0.8636], ["Ga", 0.6303, 0.7108, 0.7009], ["O", 0.376, 0.336, 0.8298], ["B", 0.8942, 0.7778, 0.8729], ["O", 0.6215, 0.3465, 0.6168], ["O", 0.8895, 0.6383, 0.9638], ["O", 0.5139, 0.5492, 0.9622], ["O", 0.7358, 0.4178, 0.7031], ["O", 0.0002, 0.574, 0.7857], ["O", 0.4336, 0.9383, 0.8889], ["B", 0.8841, 0.6837, 0.6421], ["O", 0.363, 0.2005, 0.6166], ["O", 0.1085, 0.4275, 0.6595], ["O", 0.9503, 0.989, 0.7908], ["O", 0.2705, 0.7316, 0.6615], ["O", 0.01, 0.5045, 0.9643], ["O", 0.1169, 0.1343, 0.8898], ["B", 0.7712, 0.959, 0.6321], ["O", 0.0812, 0.0248, 0.9638], ["O", 0.1341, 0.3706, 0.9642], ["O", 0.2686, 0.8434, 0.619], ["O", 0.7178, 0.0197, 0.8399], ["B", 0.3548, 0.9752, 0.8731], ["O", 0.214, 0.928, 0.7333], ["O", 0.7704, 0.7644, 0.8636], ["O", 0.4966, 0.2789, 0.6571], ["B", 0.7717, 0.1654, 0.6493], ["O", 0.5047, 0.0393, 0.6155], ["Ga", 0.1899, 0.4435, 0.8884], ["O", 0.9722, 0.8105, 0.6541], ["B", 0.5089, 0.4146, 0.8408], ["O", 0.3415, 0.8768, 0.7021], ["B", 0.5331, 0.2103, 0.8567], ["B", 0.5424, 0.6974, 0.7527], ["B", 0.2388, 0.8267, 0.7219], ["B", 0.0425, 0.166, 0.8714], ["O", 0.4799, 0.3218, 0.9265], ["B", 0.3295, 0.8274, 0.961], ["B", 0.085, 0.064, 0.7865], ["O", 0.4883, 0.6302, 0.7269], ["Ga", 0.2985, 0.2068, 0.6679], ["B", 0.0672, 0.5573, 0.9104], ["O", 0.4482, 0.7002, 0.7713], ["O", 0.6385, 0.656, 0.9227], ["O", 0.334, 0.1503, 0.9602], ["O", 0.9413, 0.4119, 0.7182], ["O", 0.3568, 0.4906, 0.8989], ["O", 0.1069, 0.6106, 0.8301], ["O", 0.3126, 0.3496, 0.7504], ["B", 0.6547, 0.0952, 0.8355], ["O", 0.2962, 0.3733, 0.6647], ["O", 0.1412, 0.044, 0.7608], ["B", 0.9659, 0.5959, 0.9505], ["O", 0.761, 0.0332, 0.8888], ["Ga", 0.4818, 0.4856, 0.9205], ["O", 0.1857, 0.1577, 0.8045], ["O", 0.3269, 0.6605, 0.6189], ["O", 0.2235, 0.4519, 0.7022], ["O", 0.162, 0.0351, 0.6592], ["O", 0.8027, 0.9384, 0.6583], ["O", 0.0677, 0.8051, 0.7729], ["B", 0.3922, 0.9636, 0.6307], ["B", 0.0855, 0.8959, 0.7508], ["O", 0.8746, 0.6137, 0.7505], ["O", 0.6927, 0.9913, 0.7819], ["Ga", 0.7593, 0.8755, 0.7893], ["Ga", 0.1247, 0.5145, 0.724], ["O", 0.0834, 0.4513, 0.9231], ["O", 0.6499, 0.1831, 0.9217], ["O", 0.5496, 0.4705, 0.6994], ["O", 0.5148, 0.5369, 0.6192], ["Ga", 0.3729, 0.4158, 0.7146], ["B", 0.2057, 0.4133, 0.6739], ["B", 0.4899, 0.2715, 0.6285], ["O", 0.2046, 0.8292, 0.9629], ["B", 0.05, 0.9464, 0.6436], ["O", 0.5886, 0.2547, 0.9626], ["O", 0.7831, 0.2096, 0.9635], ["O", 0.9999, 0.6155, 0.9229], ["B", 0.6874, 0.6891, 0.8412], ["O", 0.2241, 0.5081, 0.7581], ["O", 0.3972, 0.9779, 0.6586], ["O", 0.6786, 0.7574, 0.758]]}, "definitions": "The barrier for holes is the channel's valence edge less the insulator's, and that for electrons is the insulator's conduction edge less the channel's. By our own rule, the glass's valence edge passes over one filled level for every 20 anions, which in oxides usually puts it 0.2 to 0.7 eV under the highest, and with nitrogen can put it further. Its conduction edge passes over up to as many empty levels that are spread over fewer than ten atoms.", "run_times": ["r²SCAN and HSE06 on the channel's crystal (4 atoms): 11 s on 16 vCPUs (Intel Xeon).", "melt, quench and vibrations of the glass with PET-MAD, 6 runs (125 atoms): 2,981 to 3,086 s each on 4 vCPUs (AMD EPYC).", "r²SCAN relaxation of the glass in the DFT code, 6 runs (125 atoms): 548 to 1,232 s each on 16 vCPUs (AMD EPYC, Intel Xeon).", "levels of the glass in the DFT code, once with HSE06 and twice with dielectric-dependent PBE0, 6 runs (125 atoms): 271 to 444 s each on 16 vCPUs (AMD EPYC).", "melt and quench of the insulator on the channel with PET-MAD, 10 runs (312 atoms): 789 to 1,747 s each on 16 vCPUs (AMD EPYC, Intel Xeon).", "r²SCAN relaxation of the stack in the DFT code, 10 runs (402 atoms): 391 to 982 s each on 16 vCPUs (AMD EPYC, Intel Xeon)."]}